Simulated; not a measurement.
{"material": "amorphous SiO₂/largely crystalline HfO₂ with an oxide layer of 50% Mg and 50% Zr", "family": "dipole layers between amorphous silica and largely crystalline hafnia", "design": {"dopant": "Zr", "codopant": "Mg", "share": 50}, "added_cations_1e14_per_cm2": {"Mg": 3.63, "Zr": 3.63}, "method": "Learned potentials made this structure. NEP89 quenched the two films, and PET-MAD relaxed them, and then, with every mass set to 25 u, melted the middle of the stack at 5000 K, held it at 3200 K for 4.5 ps, cooled it to 1400 K in 9 ps and then to 100 K, and relaxed it. r²SCAN at 500 eV (PAW, Γ point, dipole correction) then relaxed it for up to 12 steps, towards 0.12 eV/Å. Atoms tagged 0 stayed where the potentials put them, and those tagged 2 moved as one body. The undoped stacks' and crystalline oxides' values were calculated beforehand in the DFT code, with the same PAW files. A threshold shift is the vacuum step of a blank, which is the same stack with a layer of HfO₂, less this stack's.", "check_against_measurements": "This method missed its check: for six elements, differences between mean shifts were 0.32 V off, where 0.25 was allowed and predicting no change gives 0.44. That supports a large change's direction, and not its size. The other quantities are unchecked. No measured shift was compared for Zr.", "limits": "There is no silicon channel, gate metal or fixed charge, and the layer was put at the interface by hand. The potentials have no explicit long-range electrostatics. PET-MAD's energies favour large dipoles more than r²SCAN's do, so it probably exaggerates differences between layers. The slab's free faces can set its gap. The melt's height is fixed by an assumed volume for each oxide, which the added thickness mostly repeats.", "note": "This is one small glass. Its step scatters from glass to glass by 0.6 to 1.2 V, depending on the layer, so only the mean of many is a prediction. A state's shares are as the DFT code divides it among the atoms, and another division would give other shares.", "zero_of_the_shifts": "The blank only adds HfO₂ to HfO₂, which should shift nothing, yet its vacuum step lies 0.26 ± 0.05 V from that of the stack with no layer, for an unknown cause. So the zero of these shifts is unsure by about that much, and those from the blank were mostly more negative than the measured ones. This layer's mean shift is negative from the blank and positive from the stack with no layer, so the calculation doesn't show which way it moves a threshold.", "threshold_shift_of_all_cells_V": {"mean": -0.186, "standard_error": 0.068, "cells": 127, "mean_from_the_stack_with_no_layer": 0.075}, "r2SCAN": {"vacuum_step_hafnia_less_silica_eV": -2.477, "slab_gap_eV": 3.911, "highest_filled_state_shares": {"Si": 0.02, "O": 0.95, "Hf": 0.0, "Zr": 0.01, "Mg": 0.02}, "lowest_empty_state_shares": {"Si": 0.0, "O": 0.41, "Hf": 0.51, "Zr": 0.08, "Mg": 0.0}, "threshold_shift_V": 0.783, "largest_force_left_eV_per_angstrom": 0.076, "dopants": {"Mg": {"effective_coordination_number": 4.05, "oxygen_bond_angstrom": 2.008, "share_of_its_oxygens_on_Si": 0.75, "share_of_its_oxygens_on_Hf": 0.33}, "Zr": {"effective_coordination_number": 5.2, "oxygen_bond_angstrom": 2.069, "share_of_its_oxygens_on_Si": 0.27, "share_of_its_oxygens_on_Hf": 0.73}}, "Si_O_Si_bridges": 40, "oxygens_on_one_Si": 16, "O_O_bonds": 0}, "structure_from_the_learned_potentials": {"cell_angstrom": [10.5, 10.5, 29.0], "elements": "Si O O O O O Si O O O O O Si Si O Si O O O Si O O O Si O Si Si Si O O Si Si O Si Si Si O O O Si Si O Si O O Si O O O O O Si O Si O O O O Si O Si O Si O O O O O O O O O O O O O O O Hf Hf O O O O O Hf Hf Hf Hf O O O O O O O Hf O Hf Hf O Hf O Hf Hf O O O O O Hf O O O O O O Hf O O O Hf O O Hf Hf O Hf O O Hf O Hf Hf O Hf O O O O O O Hf Hf Zr O Zr O O Zr O O O Mg O O Zr O O O Mg Mg Mg O", "tags": "11011111001111111000010010000111011000100000100000101010101000101110011111122212122121211121221121222221222111211212211212111112221221221112221111111111111111111111", "positions_angstrom": [[10.155, 2.827, 11.571], [2.092, 10.148, 13.892], [5.498, 1.942, 7.962], [0.5, 5.747, 14.845], [5.996, 2.286, 11.778], [3.438, 8.107, 9.972], [2.476, 6.886, 9.554], [0.743, 2.284, 12.612], [8.62, 5.064, 6.863], [3.021, 6.167, 8.169], [4.091, 3.983, 11.458], [8.868, 6.799, 11.651], [4.832, 8.086, 10.836], [4.87, 1.204, 15.947], [2.831, 5.279, 13.28], [7.293, 3.175, 12.15], [4.741, 6.561, 11.567], [2.45, 4.68, 5.96], [6.457, 4.384, 8.191], [3.416, 8.642, 6.424], [3.221, 0.674, 7.602], [8.435, 5.82, 9.309], [1.993, 8.897, 7.219], [6.089, 3.212, 7.14], [8.649, 2.281, 11.973], [8.752, 9.887, 7.485], [2.376, 6.126, 6.654], [6.188, 8.374, 7.974], [5.011, 3.895, 6.137], [3.949, 1.7, 10.111], [1.788, 8.943, 14.947], [4.374, 2.402, 11.554], [9.232, 0.253, 6.185], [8.693, 5.411, 10.85], [8.845, 8.1, 12.623], [0.744, 7.982, 7.746], [3.233, 3.182, 7.955], [9.786, 8.64, 7.657], [1.01, 7.52, 9.269], [7.53, 5.58, 7.978], [8.826, 3.444, 6.764], [0.48, 1.343, 7.802], [0.002, 1.269, 6.243], [3.533, 9.895, 5.393], [2.372, 5.816, 10.751], [3.462, 3.5, 6.356], [7.404, 2.807, 6.292], [4.726, 8.61, 7.357], [8.807, 0.345, 8.804], [3.287, 2.171, 5.449], [7.388, 4.524, 11.258], [3.953, 1.818, 8.504], [3.602, 1.681, 12.771], [2.821, 0.724, 5.996], [8.595, 7.435, 14.159], [9.991, 2.781, 5.836], [3.232, 1.543, 16.028], [9.069, 2.975, 8.306], [2.081, 5.973, 14.538], [6.768, 6.92, 7.556], [9.789, 1.638, 8.863], [0.836, 6.633, 6.816], [3.555, 5.453, 11.802], [7.237, 9.408, 7.311], [4.838, 9.151, 12.011], [10.485, 1.906, 10.262], [0.103, 1.068, 14.754], [3.229, 7.18, 5.742], [1.272, 0.677, 5.482], [9.981, 4.411, 11.175], [5.552, 2.573, 15.427], [5.981, 8.316, 9.629], [0.997, 8.987, 19.554], [6.276, 1.886, 19.695], [6.307, 5.333, 19.722], [10.121, 5.396, 23.558], [2.064, 5.402, 23.597], [7.632, 3.654, 21.789], [9.722, 0.196, 16.165], [0.916, 0.146, 23.178], [9.044, 1.885, 19.974], [10.159, 3.646, 21.6], [2.065, 8.895, 23.597], [5.631, 7.494, 14.95], [4.866, 5.408, 23.539], [10.362, 0.218, 19.483], [3.497, 8.901, 22.062], [0.006, 3.623, 19.508], [2.472, 1.986, 18.016], [3.792, 8.773, 19.93], [4.867, 1.907, 23.54], [9.201, 7.122, 17.8], [10.158, 7.148, 21.601], [4.907, 7.153, 21.58], [1.314, 7.066, 17.889], [2.83, 8.928, 16.213], [8.749, 5.404, 22.085], [3.921, 7.154, 17.916], [8.749, 1.904, 22.084], [0.917, 7.148, 23.179], [7.634, 7.156, 21.789], [6.157, 0.156, 23.172], [4.866, 8.905, 23.536], [2.543, 8.723, 18.247], [0.918, 3.647, 23.179], [2.378, 0.148, 21.779], [4.906, 3.651, 21.584], [6.212, 9.126, 19.341], [1.254, 3.669, 17.797], [3.781, 5.426, 19.844], [6.159, 3.655, 23.172], [5.592, 0.823, 17.418], [6.575, 3.703, 17.751], [7.306, 5.406, 23.602], [3.74, 2.002, 19.88], [2.381, 3.651, 21.782], [10.122, 8.904, 23.556], [9.575, 6.806, 15.686], [3.784, 3.629, 17.938], [2.068, 1.897, 23.597], [7.479, 8.986, 12.658], [6.159, 7.155, 23.169], [6.633, 7.059, 17.958], [1.086, 5.361, 19.703], [5.204, 7.12, 19.482], [7.799, 5.365, 18.276], [3.236, 0.109, 18.329], [3.498, 1.9, 22.065], [7.309, 1.907, 23.607], [7.63, 0.157, 21.79], [5.122, 3.648, 19.444], [7.306, 8.907, 23.603], [3.497, 5.403, 22.064], [4.934, 0.257, 19.413], [2.378, 7.151, 21.778], [8.748, 8.906, 22.083], [8.997, 8.76, 19.884], [9.044, 5.519, 19.914], [1.083, 1.863, 19.647], [4.905, 0.154, 21.584], [10.126, 1.898, 23.553], [10.157, 0.144, 21.598], [10.47, 7.113, 19.489], [7.752, 2.001, 18.331], [7.801, 8.733, 18.171], [10.111, 9.044, 12.539], [7.285, 3.468, 15.578], [7.366, 3.686, 13.68], [9.016, 3.623, 18.181], [6.678, 8.944, 14.48], [0.676, 0.499, 17.537], [8.254, 1.829, 16.25], [2.888, 5.671, 15.923], [2.041, 1.756, 14.147], [8.706, 0.153, 18.18], [8.208, 5.326, 16.16], [2.502, 5.317, 18.091], [2.276, 7.568, 14.207], [5.215, 10.489, 14.849], [0.249, 8.802, 15.568], [4.056, 7.296, 15.931], [0.196, 0.292, 12.918], [3.978, 10.319, 13.172], [8.045, 9.238, 16.117]]}, "structure_after_r2SCAN": {"cell_angstrom": [10.5, 10.5, 29.0], "elements": "Si O O O O O Si O O O O O Si Si O Si O O O Si O O O Si O Si Si Si O O Si Si O Si Si Si O O O Si Si O Si O O Si O O O O O Si O Si O O O O Si O Si O Si O O O O O O O O O O O O O O O Hf Hf O O O O O Hf Hf Hf Hf O O O O O O O Hf O Hf Hf O Hf O Hf Hf O O O O O Hf O O O O O O Hf O O O Hf O O Hf Hf O Hf O O Hf O Hf Hf O Hf O O O O O O Hf Hf Zr O Zr O O Zr O O O Mg O O Zr O O O Mg Mg Mg O", "tags": "11011111001111111000010010000111011000100000100000101010101000101110011111122212122121211121221121222221222111211212211212111112221221221112221111111111111111111111", "positions_angstrom": [[10.254, 2.912, 11.525], [2.152, 10.18, 13.626], [5.498, 1.942, 7.962], [0.533, 5.796, 14.607], [6.135, 2.309, 11.63], [3.474, 8.124, 10.038], [2.509, 6.917, 9.545], [0.939, 2.433, 12.474], [8.62, 5.064, 6.863], [3.021, 6.167, 8.169], [4.215, 3.987, 11.312], [9.082, 6.794, 11.525], [4.909, 8.05, 10.834], [4.96, 1.244, 15.69], [2.923, 5.222, 13.17], [7.359, 3.295, 12.032], [4.831, 6.522, 11.508], [2.45, 4.68, 5.96], [6.457, 4.384, 8.191], [3.416, 8.642, 6.424], [3.221, 0.674, 7.602], [8.528, 5.919, 9.205], [1.993, 8.897, 7.219], [6.089, 3.212, 7.14], [8.772, 2.467, 12.112], [8.752, 9.887, 7.485], [2.376, 6.126, 6.654], [6.188, 8.374, 7.974], [5.011, 3.895, 6.137], [3.984, 1.65, 10.102], [1.821, 8.975, 14.668], [4.503, 2.42, 11.468], [9.232, 0.253, 6.185], [8.84, 5.444, 10.699], [8.997, 8.168, 12.37], [0.744, 7.982, 7.746], [3.233, 3.182, 7.955], [9.786, 8.64, 7.657], [1.044, 7.553, 9.277], [7.53, 5.58, 7.978], [8.826, 3.444, 6.764], [0.48, 1.343, 7.802], [0.002, 1.269, 6.243], [3.533, 9.895, 5.393], [2.426, 5.811, 10.709], [3.462, 3.5, 6.356], [7.404, 2.807, 6.292], [4.726, 8.61, 7.357], [8.807, 0.345, 8.804], [3.287, 2.171, 5.449], [7.526, 4.548, 11.038], [3.953, 1.818, 8.504], [3.752, 1.729, 12.708], [2.821, 0.724, 5.996], [8.632, 7.561, 13.912], [9.991, 2.781, 5.836], [3.323, 1.602, 15.786], [9.069, 2.975, 8.306], [2.118, 6.006, 14.328], [6.768, 6.92, 7.556], [9.789, 1.638, 8.863], [0.836, 6.633, 6.816], [3.637, 5.422, 11.7], [7.237, 9.408, 7.311], [5.016, 9.054, 12.09], [10.427, 1.824, 10.308], [0.186, 1.085, 14.466], [3.229, 7.18, 5.742], [1.272, 0.677, 5.482], [10.118, 4.442, 10.987], [5.645, 2.6, 15.167], [6.011, 8.328, 9.628], [1.072, 9.095, 19.282], [6.35, 1.998, 19.412], [6.376, 5.44, 19.438], [10.212, 5.506, 23.263], [2.155, 5.511, 23.302], [7.723, 3.763, 21.494], [9.74, 0.283, 15.856], [1.007, 0.256, 22.883], [9.123, 1.987, 19.683], [10.25, 3.755, 21.306], [2.156, 9.005, 23.302], [5.734, 7.511, 14.688], [4.957, 5.517, 23.244], [10.425, 0.307, 19.176], [3.588, 9.01, 21.768], [0.083, 3.719, 19.212], [2.553, 2.09, 17.749], [3.859, 8.873, 19.644], [4.958, 2.017, 23.246], [9.253, 7.26, 17.502], [10.249, 7.257, 21.306], [4.998, 7.262, 21.286], [1.366, 7.176, 17.617], [2.879, 8.994, 15.92], [8.84, 5.513, 21.79], [3.979, 7.262, 17.637], [8.84, 2.013, 21.79], [1.008, 7.258, 22.885], [7.725, 7.265, 21.495], [6.248, 0.265, 22.878], [4.957, 9.015, 23.242], [2.599, 8.834, 17.956], [1.009, 3.757, 22.885], [2.469, 0.257, 21.484], [4.997, 3.76, 21.29], [6.276, 9.226, 19.054], [1.323, 3.762, 17.515], [3.853, 5.534, 19.566], [6.25, 3.764, 22.877], [5.68, 0.888, 17.163], [6.636, 3.808, 17.47], [7.397, 5.515, 23.307], [3.815, 2.108, 19.591], [2.472, 3.76, 21.488], [10.212, 9.014, 23.262], [9.623, 6.903, 15.417], [3.854, 3.735, 17.658], [2.159, 2.007, 23.302], [7.635, 9.036, 12.27], [6.25, 7.265, 22.874], [6.687, 7.165, 17.673], [1.144, 5.466, 19.415], [5.269, 7.237, 19.186], [7.861, 5.483, 17.998], [3.308, 0.21, 18.057], [3.589, 2.01, 21.77], [7.4, 2.017, 23.312], [7.721, 0.267, 21.496], [5.198, 3.758, 19.151], [7.397, 9.016, 23.308], [3.588, 5.512, 21.77], [5.007, 0.353, 19.126], [2.469, 7.26, 21.483], [8.839, 9.016, 21.789], [9.058, 8.876, 19.58], [9.11, 5.648, 19.625], [1.154, 1.955, 19.352], [4.996, 0.263, 21.289], [10.217, 2.007, 23.259], [10.248, 0.254, 21.303], [10.524, 7.238, 19.194], [7.828, 2.1, 18.054], [7.834, 8.854, 17.834], [10.281, 9.084, 12.334], [7.33, 3.582, 15.341], [7.209, 3.992, 13.476], [9.075, 3.734, 17.913], [6.69, 8.962, 14.048], [0.721, 0.561, 17.243], [8.358, 1.957, 15.967], [2.922, 5.766, 15.721], [2.145, 1.832, 13.982], [8.761, 0.259, 17.888], [8.281, 5.427, 15.908], [2.563, 5.426, 17.834], [2.316, 7.589, 13.938], [5.277, 10.508, 14.63], [0.297, 8.84, 15.301], [4.134, 7.374, 15.649], [0.382, 0.347, 12.607], [4.03, 10.35, 13.019], [8.047, 9.371, 15.798]]}, "run_times": ["melt and quench of 2 cells with the learned potential PET-MAD, 64 runs (164 atoms): 2,145 to 4,724 s each on 4 vCPUs (AMD EPYC, Intel Xeon).", "r²SCAN relaxation, 127 runs (164 atoms): 98 to 1,416 s each on 16 vCPUs (AMD EPYC, Intel Xeon).", "HSE06 single point, 4 runs (164 atoms): 370 to 740 s each on 16 vCPUs (AMD EPYC, Intel Xeon)."]}